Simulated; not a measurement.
{"title": "On CoCl₂(10-14) with one added CoCl₂ unit, one Co atom takes 1 I in exchange for the surface's halide", "sort": "ligand exchange", "process": "A model of a step in thermal atomic layer etching. Materials and reagents are varied systematically, so this pair needn't be a known or workable etch.", "surface": "CoCl₂(10-14) with one added CoCl₂ unit. The reacting atom is the added Co. As prepared it has 4 Cl as neighbours, of which 1 Cl is terminal. But the starting surface here is a rebuilt form that a search found, 0.15 eV below the prepared one in r²SCAN+rVV10, in which the Co atom has moved 2.9 Å and has 4 Cl as neighbours.", "notation": "Each energy is that of its equation's right side less the left, so it's negative where energy is released. What isn't in square brackets is a gas.", "series": [{"series": "On chlorides, heavier halides and chlorinated surfaces, a metal atom takes 1 I in exchange for the surface's halide", "what_changes": "the surface", "here": "CoCl₂(10-14) with one added CoCl₂ unit"}, {"series": "On CoCl₂(10-14) with one added CoCl₂ unit, one Co atom takes 1 of an anionic ligand in exchange for the surface's halide", "what_changes": "the ligand", "here": "I"}, {"series": "On CoCl₂(10-14) with one added CoCl₂ unit, one Co atom takes one I after another", "what_changes": "their number", "here": 1}], "method": {"slab": "The slab was cut from the crystal, at r²SCAN+rVV10's lattice, as a stoichiometric and nonpolar one whose ending the learned potential PET-MAD chose. Both its sides were relaxed in r²SCAN+rVV10 before its lowest atoms were held. One formula unit was then put on top, in the lowest place that the potential found, as a model of a rough surface. Its ions start in high spin, all parallel. The searches for lower electronic states keep that order, and no Hubbard U is used. For this record DFT relaxed all but the 18 held atoms of the slab's 75 (Co₂₅Cl₅₀), in a periodic cell of 12.70 by 12.70 Å at 67° (1.49 nm²) that is 30 Å high.", "dft": "Plane-wave PAW DFT in our DFT code, with a cutoff of 570 eV (around which the plane waves fade out), the Γ point alone, Gaussian smearing of 0.02 eV and a dipole correction. Each gas is one molecule in a box, at the same cutoff. Structures were converged on r²SCAN+rVV10's own forces, to 0.03 eV/Å unless a doubt says otherwise, by our optimiser, in which a learned potential only chooses the next point. Each energy is then a single point with a search for lower electronic states, magnetic ones included. The values in HSE06-D3(BJ), rev-vdW-DF2, RPBE and ωB97M-V are such single points on r²SCAN+rVV10's structures, and not those methods' own minima or saddles. RPBE has no dispersion term, so can put a state that dispersion binds, as it does a large adsorbed molecule, far too high.", "search": "Each changed surface was searched with the potential PET-MAD-S 1.6, learned from r²SCAN without spin, with D3(BJ) added, in 144 to 480 relaxations from random starts, short hot dynamics, ligands placed anew and hops of anions. That potential was shown Mg in place of Co, and Zn for the reacting atom. The lowest forms were then annealed and ranked again by a second learned potential, for further starts. Only forms in which every ligand is whole and bonded to the reacting atom, and no other metal atom has moved by over 1.6 Å, were counted. Those counts include a deeper search, from new starts and with more moves of anions, for the surface without its Co atom and 2 Cl. The vacancy was also searched without the limit on moves, which gained 0.1 eV at most. More starts were then made from these states' forms and their relatives' (with other ligands, or more or fewer, on this slab or a like one), and most were first relaxed and ranked with a second learned potential. Such a start led DFT to the given form of [the starting surface] and [the surface with 1 I on its Co atom and 1 Cl fewer]. This record's counts and times leave out that ranking, and the starts that weren't kept. Molecules' shapes and spins were searched with the learned potential OrbMol-v2. DFT relaxed the lowest one or few of each, and its own lowest is given. A lower form may exist.", "crystal": "The bulk crystal is CoCl₂ in the space group R-3m, relaxed in r²SCAN+rVV10, with a 7×7×7 mesh of k-points. It starts as a ferromagnet, and its largest moment in μB ends at 2.7 in HSE06-D3(BJ), 2.5 in RPBE, 2.5 in rev-vdW-DF2, 2.6 in r²SCAN+rVV10 and 2.7 in ωB97M-V."}, "known_errors": ["This sort missed our check against the temperatures at which chlorosilanes and TiCl₄ begin to etch fluoride powders, which tests only an order. Over 17 cases, the energy of an atom's whole removal from one flat face in r²SCAN+rVV10 put 28 of 38 like pairs (74%) in the measured order, where the mark was 75% and chance gives 50%. Those cases rest on seven slabs, and no other ligand or sort of surface was tested.", "A search with twice the effort and another seed led DFT to a form of one of the changed surfaces over 0.1 eV lower in 11 of 46 repeated cases (by up to 1.33 eV). Those repeats were made without any deeper search. On halides, slabs with 1.5 to 2.1 times the atoms changed 12 cases' energies by 0.076 eV on average (2.1% of their mean size), and by at most 0.22. VASP, on the same structures and where it found the same total moments, changed 26 cases' energies by 0.035 eV on average (1.3% of their mean size), and by at most 0.18. A finer k-mesh changed 24 cases' energies by 0.007 eV on average (0.2% of their mean size), and by at most 0.08.", "With two or more ligands on the atom, one search alone can miss a far lower form. ", "Molecules and crystals passed our check of the changes between like cases, against measured or tabulated enthalpies, which include the vibrations that these energies lack. r²SCAN+rVV10's mean errors, with their shares of the enthalpies' mean size, were 0.17 eV (5%) for 19 sublimations of halides, 0.10 eV (9%) for 13 gaseous dimers and adducts, 0.31 eV (33%) for 9 gas reactions that each exchange two to four F for Cl (half of it from InF₃ alone) and 0.33 eV (35%) for 4 reactions that form gaseous acetylacetonates. In the first two groups its values mostly lie above the enthalpies. On r²SCAN+rVV10's structures the four shares were 4, 8, 50 and 52% in HSE06-D3(BJ); 11, 10, 39 and 46% in rev-vdW-DF2; 43, 42, 41 and 53% in RPBE; 4, 5, 35 and 24% in ωB97M-V.", "Energies are electronic ones, extrapolated to no smearing, with no zero-point, thermal or entropy terms and no spin–orbit coupling. They hold for this slab and coverage, and the slab's size wasn't varied for this case.", "These are differences between minima. No barrier was calculated, nor any decomposition of the ligands, and each gas is the one written molecule, though some would condense or form larger ones."], "values": [{"quantity": "energy to take up the last ligand from its acid", "definition": "[the starting surface] + HI → [the surface with 1 I on its Co atom and 1 Cl fewer] + HCl", "eV": {"r²SCAN+rVV10": -0.21, "HSE06-D3(BJ)": -0.32, "rev-vdW-DF2": -0.31, "RPBE": -0.17, "ωB97M-V": -0.18}, "agreement": "The 4 methods with dispersion agree on the sign, and span 0.14 eV, or 67% of r²SCAN+rVV10's value. RPBE, without dispersion, has the same sign as r²SCAN+rVV10."}, {"quantity": "energy for the atom to leave with its ligands", "definition": "[the surface with 1 I on its Co atom and 1 Cl fewer] → [the surface without its Co atom and 2 Cl] + CoClI", "eV": {"r²SCAN+rVV10": 1.59, "HSE06-D3(BJ)": 1.5, "rev-vdW-DF2": 1.55, "RPBE": 0.33, "ωB97M-V": 1.36}, "agreement": "The 4 methods with dispersion agree on the sign, and span 0.23 eV, or 14% of r²SCAN+rVV10's value. RPBE, without dispersion, has the same sign as r²SCAN+rVV10."}, {"quantity": "energy for the atom to leave as its plain halide", "definition": "[the starting surface] → [the surface without its Co atom and 2 Cl] + CoCl₂", "eV": {"r²SCAN+rVV10": 1.56, "HSE06-D3(BJ)": 1.38, "rev-vdW-DF2": 1.44, "RPBE": 0.37, "ωB97M-V": 1.33}, "agreement": "The 4 methods with dispersion agree on the sign, and span 0.23 eV, or 15% of r²SCAN+rVV10's value. RPBE, without dispersion, has the same sign as r²SCAN+rVV10."}, {"quantity": "energy of the whole removal from this site", "definition": "[the starting surface] + HI → [the surface without its Co atom and 2 Cl] + CoClI + HCl", "eV": {"r²SCAN+rVV10": 1.38, "HSE06-D3(BJ)": 1.18, "rev-vdW-DF2": 1.24, "RPBE": 0.16, "ωB97M-V": 1.18}, "agreement": "The 4 methods with dispersion agree on the sign, and span 0.20 eV, or 14% of r²SCAN+rVV10's value. RPBE, without dispersion, has the same sign as r²SCAN+rVV10."}, {"quantity": "energy of the whole removal from the bulk crystal", "definition": "[one Co atom's share of the bulk crystal] + HI → CoClI + HCl", "eV": {"r²SCAN+rVV10": 2.12, "HSE06-D3(BJ)": 2.15, "rev-vdW-DF2": 1.69, "RPBE": 0.56, "ωB97M-V": 2.22}, "agreement": "The 4 methods with dispersion agree on the sign, and span 0.53 eV, or 25% of r²SCAN+rVV10's value. RPBE, without dispersion, has the same sign as r²SCAN+rVV10."}], "notes": ["In rev-vdW-DF2 a slab has next to no gap where r²SCAN+rVV10 gives it one, so those values are less sure.", "HSE06-D3(BJ)'s values are less sure, since the program warned of the starting surface, the surface with 1 I on its Co atom and 1 Cl fewer and the surface without its Co atom and 2 Cl (dispersion reference change).", "D3's coefficients for Co switch near these structures, by a step of about 0.05 eV for each such atom, so HSE06-D3(BJ)'s values, and any that build on them, are less sure."], "states": {"about": "All of these are r²SCAN+rVV10's, unless a key names another method. An atom's number is its place in the cell, and a bonded neighbour is any atom within about 1.3 times the sum of the covalent radii. Atoms' moments are Hirshfeld's. A slab's gap and edges are those of the whole thin slab at its k-points, surface states and underside included, so they aren't the material's own. Where a molecule has no bound empty level, its LUMO is a state of its box. The dipole is the whole cell's, and is positive where its positive end is on top. Numbers differ from state to state. Positions are those of the reacting atom, its ligands and their bonded neighbours, or of the atoms around a vacancy, with the vacuum along +z.", "each": [{"state": "the starting surface", "formula": "Co₂₅Cl₅₀", "other_starts_relaxed_by_dft_lie_higher_by_eV": [0.15], "bonded_neighbours_Å": {"Co73": "Cl74 2.19, Cl75 2.19, Cl63 2.30, Cl45 2.39"}, "bonds_that_tie_it_to_the_surface_Å": {"Co73": [2.19, 2.19, 2.3, 2.39]}, "bader_charges_e": {"Co73": 1.1}, "moments_muB": {"cell": 75.0, "Co73": 2.51, "sizes on the other Co": "2.62 to 2.64"}, "gap_eV": {"r²SCAN+rVV10": 1.24, "HSE06-D3(BJ)": 3.71}, "band_edges_from_the_vacuum_eV": {"r²SCAN+rVV10": {"highest_filled": -6.59, "lowest_empty": -5.35}, "HSE06-D3(BJ)": {"highest_filled": -7.79, "lowest_empty": -4.08}}, "dipole_e_Å": -0.15, "positions_Å": "Cl45 9.24 -4.32 13.93; Cl63 7.39 -1.58 14.16; Co73 8.33 -3.00 15.70; Cl74 10.11 -1.91 16.36; Cl75 6.64 -4.23 16.36"}, {"state": "the surface with 1 I on its Co atom and 1 Cl fewer", "formula": "Co₂₅ICl₄₉", "other_starts_relaxed_by_dft_lie_higher_by_eV": [0.04, 0.14, 0.14, 0.14, 0.28], "bonded_neighbours_Å": {"Co73": "Cl74 2.20, Cl63 2.20, Cl45 2.39, I75 2.59"}, "bonds_that_tie_it_to_the_surface_Å": {"Co73": [2.2, 2.2, 2.39]}, "ligands'_bonds_to_metal_atoms_Å": ["I: I75–Co15 2.81, I75–Co17 2.81, I75–Co73 2.59"], "rise_from_its_starting_place_Å": 0.07, "bader_charges_e": {"Co73": 1.01, "I75": -0.35}, "moments_muB": {"cell": 75.0, "Co73": 2.47, "I75": 0.29, "sizes on the other Co": "2.62 to 2.64"}, "gap_eV": {"r²SCAN+rVV10": 1.21, "HSE06-D3(BJ)": 3.46}, "band_edges_from_the_vacuum_eV": {"r²SCAN+rVV10": {"highest_filled": -6.55, "lowest_empty": -5.34}, "HSE06-D3(BJ)": {"highest_filled": -7.59, "lowest_empty": -4.13}}, "dipole_e_Å": -0.16, "positions_Å": "Co15 9.97 -1.76 14.04; Co17 6.56 -4.03 14.04; Cl45 9.24 -4.36 13.92; Cl63 6.78 -4.43 16.42; Co73 8.41 -3.11 15.77; Cl74 10.26 -2.12 16.42; I75 7.22 -1.32 14.33"}, {"state": "HI", "formula": "HI", "bonded_neighbours_Å": {"H1": "I2 1.61"}, "bader_charges_e": {"H1": -0.06, "I2": 0.06}}, {"state": "HCl", "formula": "HCl", "bonded_neighbours_Å": {"H1": "Cl2 1.28"}, "bader_charges_e": {"H1": 0.29, "Cl2": -0.29}}, {"state": "the surface without its Co atom and 2 Cl", "formula": "Co₂₄Cl₄₈", "other_starts_relaxed_by_dft_lie_higher_by_eV": [1.27], "bonded_neighbours_Å": {"Cl62": "Co15 2.32, Co17 2.32", "Cl45": "Co7 2.42, Co17 2.49, Co15 2.49", "Co17": "Cl62 2.32, Cl63 2.32, Cl47 2.35, Cl49 2.49, Cl45 2.49", "Co15": "Cl62 2.32, Cl72 2.32, Cl44 2.35, Cl60 2.49, Cl45 2.49", "Cl72": "Co10 2.32, Co15 2.32", "Co10": "Cl61 2.32, Cl72 2.32, Cl58 2.35, Cl60 2.49, Cl59 2.49"}, "moments_muB": {"cell": 72.0, "sizes on the other Co": "2.62 to 2.64"}, "gap_eV": {"r²SCAN+rVV10": 1.56, "HSE06-D3(BJ)": 3.9}, "dipole_e_Å": 0.01, "positions_Å": "Co10 17.50 11.90 13.64; Co15 14.56 9.95 13.64; Co17 11.62 8.00 13.64; Cl45 14.06 7.51 13.74; Cl62 12.31 10.15 14.15; Cl72 15.25 12.10 14.15"}, {"state": "CoClI", "formula": "CoICl", "bonded_neighbours_Å": {"Co1": "Cl2 2.07, I3 2.38"}, "bader_charges_e": {"Co1": 0.9, "Cl2": -0.54, "I3": -0.36}, "moments_muB": {"molecule": 3.0, "Co1": 2.55, "I3": 0.25, "Cl2": 0.2}, "homo_lumo_gap_eV": {"r²SCAN+rVV10": 1.88, "HSE06-D3(BJ)": 3.62}, "positions_Å": "Co1 8.01 8.00 8.66; Cl2 7.97 7.86 10.72; I3 8.09 8.18 6.29"}, {"state": "CoCl₂", "formula": "CoCl₂", "bonded_neighbours_Å": {"Co1": "Cl2 2.06, Cl3 2.06"}, "bader_charges_e": {"Co1": 1.06, "Cl3": -0.53}, "moments_muB": {"molecule": 3.0, "Co1": 2.58, "Cl2": 0.21, "Cl3": 0.21}}]}, "run_times": ["r²SCAN+rVV10 relaxation in our DFT code, with the learned potential PET-MAD choosing the steps, 13 runs (72 to 75 atoms): 349 to 2,012 s each on 16 vCPUs (AMD EPYC, AMD EPYC 9755, Intel Xeon).", "r²SCAN+rVV10 single point in our DFT code, with a search for lower electronic states, 13 runs (72 to 75 atoms): 265 to 1,226 s each on 16 vCPUs (AMD EPYC, AMD EPYC 9755, Intel Xeon, Intel Xeon 6975P-C).", "search for low forms with the learned potential PET-MAD and D3(BJ), 5 runs (72 to 75 atoms): 535 to 1,332 s each on 16 vCPUs (AMD EPYC, Intel Xeon).", "search for low forms with the learned potential PET-MAD and D3(BJ) (75 atoms): 936 s on 32 vCPUs (AMD EPYC).", "rev-vdW-DF2 single point in our DFT code, with a search for lower electronic states, 4 runs (72 to 75 atoms): 110 to 892 s each on 16 vCPUs (AMD EPYC, AMD EPYC 9755).", "RPBE single point in our DFT code, with a search for lower electronic states, 4 runs (72 to 75 atoms): 76 to 450 s each on 16 vCPUs (AMD EPYC, AMD EPYC 9755).", "HSE06-D3(BJ) single point in our DFT code, with a search for lower electronic states, 4 runs (72 to 75 atoms): 45 to 47 s each on one H100.", "ωB97M-V single point in our DFT code, with a search for lower electronic states, 3 runs (72 to 75 atoms): 137 to 149 s each on one H100.", "anneals by molecular dynamics, and relaxations with a learned potential, and not DFT, 3 runs (72 to 75 atoms): 24 to 110 s each on one shared H100.", "search for a molecule's low forms with the learned potential OrbMol-v2, 4 runs (2 to 3 atoms): 9 to 25 s each on 8 vCPUs (AMD EPYC).", "r²SCAN+rVV10 relaxation of a molecule in our DFT code, with the learned potential OrbMol-v2 choosing the steps, 4 runs (2 to 3 atoms): 12 to 187 s each on 16 vCPUs (AMD EPYC, Intel Xeon).", "r²SCAN+rVV10 single point of a molecule in our DFT code, with a search for lower electronic states, 4 runs (2 to 3 atoms): 37 to 147 s each on 8 vCPUs (AMD EPYC).", "rev-vdW-DF2 single point of a molecule in our DFT code, with a search for lower electronic states, 4 runs (2 to 3 atoms): 21 to 140 s each on 8 vCPUs (AMD EPYC, Intel Xeon).", "RPBE single point of a molecule in our DFT code, with a search for lower electronic states, 4 runs (2 to 3 atoms): 9 to 76 s each on 8 vCPUs (AMD EPYC).", "HSE06-D3(BJ) single point of a molecule in our DFT code, with a search for lower electronic states, 2 runs (2 atoms): 17 to 23 s each on 8 vCPUs (AMD EPYC).", "ωB97M-V single point of a molecule in our DFT code, with a search for lower electronic states, 2 runs (2 atoms): 60 to 90 s each on 8 vCPUs (AMD EPYC).", "ωB97M-V single point in our DFT code, with a search for lower electronic states (72 atoms): 126 s on one H200.", "HSE06-D3(BJ) single point of a molecule in our DFT code, with a search for lower electronic states (3 atoms): 101 s on 16 vCPUs (AMD EPYC).", "ωB97M-V single point of a molecule in our DFT code, with a search for lower electronic states (3 atoms): 217 s on 16 vCPUs (Intel Xeon).", "HSE06-D3(BJ) single point of a molecule in our DFT code, with a search for lower electronic states (3 atoms): 17 s on one H200.", "ωB97M-V single point of a molecule in our DFT code, with a search for lower electronic states (3 atoms): 27 s on one H200.", "r²SCAN+rVV10 single point of the bulk crystal in our DFT code, with a search for lower electronic states (3 atoms): 8 s on 16 vCPUs (AMD EPYC).", "rev-vdW-DF2 single point of the bulk crystal in our DFT code, with a search for lower electronic states (3 atoms): 6 s on 16 vCPUs (AMD EPYC).", "RPBE single point of the bulk crystal in our DFT code, with a search for lower electronic states (3 atoms): 6 s on 16 vCPUs (AMD EPYC).", "HSE06-D3(BJ) single point of the bulk crystal in our DFT code, with a search for lower electronic states (3 atoms): 100 s on 16 vCPUs (AMD EPYC).", "ωB97M-V single point of the bulk crystal in our DFT code, with a search for lower electronic states (3 atoms): 30 s on one H200."]}